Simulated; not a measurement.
{"formula": "SrNiBi2", "space_group": "C2/m", "property": "electric field gradients and quadrupole couplings", "method": {"name": "r²SCAN+rVV10", "program": "our DFT code", "known_error": "In our tests on 74 crystals, 83 quadrupole couplings of various elements lay typically 10% from the measured ones, and within 25% four times in five, though small ones can be far off."}, "notes": ["The gradients are for atoms at rest. Vzz is the tensor's principal value of largest size. A coupling is the size of eQVzz/h, for the isotope's tabulated quadrupole moment Q (Stone, IAEA, INDC(NDS)-0833, 2021, and for Bi arXiv:2503.19488). A site's number counts its element's sites in the structure's order. The gradients are calculated with harder PAW data than usual, which can change the gradients at elements other than Bi by about a tenth.", "Spin–orbit coupling is left out, which can move the gradients at and beside Bi. In our tests it moved some heavy elements' by next to nothing, and Bi's in Bi₂Se₃ by over half.", "The gradient at Ni is less sure than the known error says. In our repeats of gradients over 0.3 × 10²¹ V/m² that passed our other checks, our DFT code's and VASP's sizes differed by over a quarter at 17 of 48 sites of Ni and 12 of 44 of Ir, against 4% of all others."], "caution": "Some of these results are doubtful; see the notes after them.", "values": {"sites": {"Sr": {"Vzz_1e21_V_per_m2": -2.49, "asymmetry": 0.02, "isotope": "87Sr", "quadrupole_coupling_size_MHz": 18.3, "highest_NQR_line_MHz": 3.06}, "Ni": {"Vzz_1e21_V_per_m2": 2.0, "asymmetry": 0.12, "isotope": "61Ni", "quadrupole_coupling_size_MHz": 7.82, "highest_NQR_line_MHz": 3.92}, "Bi1": {"Vzz_1e21_V_per_m2": -99.2, "asymmetry": 0.33, "Vzz_axis": "at 89° to its shortest bond (to Bi)", "isotope": "209Bi", "quadrupole_coupling_size_MHz": 1012, "highest_NQR_line_MHz": 167}, "Bi2": {"Vzz_1e21_V_per_m2": 30.6, "asymmetry": 0.15, "Vzz_axis": "at 88° to its shortest bond (to Ni)", "isotope": "209Bi", "quadrupole_coupling_size_MHz": 312, "highest_NQR_line_MHz": 51.9}}}, "structure": {"cell": {"a": 6.463, "b": 6.493, "c": 10.767, "beta": 105.84}, "sites": [["Sr", "4i", 0.1187, 0, 0.7543], ["Ni", "4g", 0, 0.2046, 0], ["Bi", "4f", 0.25, 0.25, 0.5], ["Bi", "4i", 0.3408, 0, 0.1168]], "relaxed_in": "r²SCAN+rVV10", "starting_structure": "a calculated one from the Alexandria database"}, "ground_state": {"method": "r²SCAN+rVV10", "program": "our DFT code", "energy_above_hull_meV_per_atom": 76, "magnetic_order": "none"}, "notes_on_the_results": {"notes": ["By Löwdin's projections, Bi1's p orbital along the axis of Vzz holds 1.43 electrons, and the two across it 0.96 each on average; Bi2's p orbital along the axis of Vzz holds 1.14 electrons, and the two across it 1.24 each on average. These counts move charge from anions to cations, so they compare only between sites with like neighbours, and to about 0.03 electron. In our tests such counts followed large changes of a gradient, but not always those of about 10%.", "At Sr and Ni, a coarser mesh of k-points may change the gradient by up to a quarter, or by 0.04 × 10²¹ V/m² where it is small.", "The remaining notes are on the crystal's structure and ground state.", "Spin–orbit coupling takes the ground state's density of states at the Fermi level from 0.59 to 0.72 per eV per atom."]}, "run_times": {"this_property": ["Our DFT code, r²SCAN+rVV10 single point with electric field gradients, 2 runs (8 atoms, 800 eV cutoff): 87 s (980 k-points) and 2.2 min (1,944 k-points) on 16 vCPUs (AMD EPYC).", "Our DFT code, r²SCAN+rVV10 single point (8 atoms, 484 k-points): 20 s on 16 vCPUs (AMD EPYC).", "Together these used 64 vCPU-minutes."]}}